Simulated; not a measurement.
{"material": "amorphous SiO₂/largely crystalline HfO₂ with an oxide layer of 75% Pb and 25% V", "family": "dipole layers between amorphous silica and largely crystalline hafnia", "design": {"dopant": "Pb", "codopant": "V", "share": 25}, "added_cations_1e14_per_cm2": {"Pb": 5.44, "V": 1.81}, "method": "Learned potentials made this structure. NEP89 quenched the two films, and PET-MAD relaxed them, and then, with every mass set to 25 u, melted the middle of the stack at 5000 K, held it at 3200 K for 4.5 ps, cooled it to 1400 K in 9 ps and then to 100 K, and relaxed it. r²SCAN at 500 eV (PAW, Γ point, dipole correction) then relaxed it for up to 12 steps, towards 0.12 eV/Å. Atoms tagged 0 stayed where the potentials put them, and those tagged 2 moved as one body. The undoped stacks' and crystalline oxides' values were calculated beforehand in the DFT code, with the same PAW files. A threshold shift is the vacuum step of a blank, which is the same stack with a layer of HfO₂, less this stack's.", "check_against_measurements": "This method missed its check: for six elements, differences between mean shifts were 0.32 V off, where 0.25 was allowed and predicting no change gives 0.44. That supports a large change's direction, and not its size. The other quantities are unchecked. No measured shift was compared for Pb. No measured shift was compared for V.", "limits": "There is no silicon channel, gate metal or fixed charge, and the layer was put at the interface by hand. The potentials have no explicit long-range electrostatics. PET-MAD's energies favour large dipoles more than r²SCAN's do, so it probably exaggerates differences between layers. The slab's free faces can set its gap. The melt's height is fixed by an assumed volume for each oxide, which the added thickness mostly repeats.", "note": "This is one small glass. Its step scatters from glass to glass by 0.6 to 1.2 V, depending on the layer, so only the mean of many is a prediction. A state's shares are as the DFT code divides it among the atoms, and another division would give other shares.", "zero_of_the_shifts": "The blank only adds HfO₂ to HfO₂, which should shift nothing, yet its vacuum step lies 0.26 ± 0.05 V from that of the stack with no layer, for an unknown cause. So the zero of these shifts is unsure by about that much, and those from the blank were mostly more negative than the measured ones.", "threshold_shift_of_all_cells_V": {"mean": -0.784, "standard_error": 0.07, "cells": 127, "mean_from_the_stack_with_no_layer": -0.523}, "r2SCAN": {"vacuum_step_hafnia_less_silica_eV": -0.453, "slab_gap_eV": 2.953, "highest_filled_state_shares": {"Si": 0.01, "O": 0.76, "Hf": 0.03, "Pb": 0.19, "V": 0.0}, "lowest_empty_state_shares": {"Si": 0.0, "O": 0.28, "Hf": 0.03, "Pb": 0.02, "V": 0.66}, "threshold_shift_V": -1.413, "largest_force_left_eV_per_angstrom": 0.091, "dopants": {"Pb": {"effective_coordination_number": 3.94, "oxygen_bond_angstrom": 2.39, "share_of_its_oxygens_on_Si": 0.53, "share_of_its_oxygens_on_Hf": 0.58}, "V": {"effective_coordination_number": 3.94, "oxygen_bond_angstrom": 1.708, "share_of_its_oxygens_on_Si": 0.12, "share_of_its_oxygens_on_Hf": 0.75}}, "Si_O_Si_bridges": 42, "oxygens_on_one_Si": 12, "O_O_bonds": 0}, "structure_from_the_learned_potentials": {"cell_angstrom": [10.5, 10.5, 30.0], "elements": "Si O O O O Si O Si O O O O O O O O Si O O O O Si Si O Si Si Si Si O O O O O O O O O Si O O O Si Si O O O Si O Si Si Si Si O O Si O O O O O O O Si Si O O Si Si O Si O O O O O O O Hf O O O O O O Hf Hf Hf Hf Hf Hf Hf O O Hf Hf Hf Hf Hf Hf Hf Hf Hf Hf O O O O O Hf O O O Hf O O Hf O O O O O O O O O O O O O Hf O O Hf O O O O O Hf O O O O O Pb Pb O O O O O V O O O O Pb Pb O Pb Pb V O", "tags": "0000011001100101111111111000100010000001101111100111010010010100111111102211121211121211122221211111122122122111212211122212221222112222111221121111111111111111111", "positions_angstrom": [[9.438, 1.567, 7.438], [3.667, 6.087, 7.598], [10.252, 8.343, 5.818], [7.912, 2.169, 7.591], [0.241, 3.894, 8.719], [1.298, 8.817, 11.152], [8.767, 1.33, 13.613], [0.986, 3.529, 7.346], [6.335, 0.138, 7.353], [6.37, 6.173, 11.908], [4.39, 10.336, 12.928], [3.45, 8.221, 9.121], [4.907, 9.695, 5.461], [1.775, 2.138, 16.916], [9.073, 8.654, 8.317], [5.648, 4.994, 15.846], [2.386, 5.885, 11.117], [8.352, 2.764, 10.198], [3.937, 5.524, 11.129], [5.417, 8.311, 14.075], [2.154, 7.437, 11.601], [6.338, 7.327, 10.773], [9.745, 5.731, 17.035], [1.399, 9.772, 12.42], [0.031, 5.216, 9.608], [6.342, 1.71, 7.708], [2.511, 9.424, 8.531], [1.383, 8.343, 6.021], [7.788, 0.741, 18.69], [2.467, 2.821, 7.468], [5.47, 8.047, 7.401], [5.261, 2.635, 6.892], [8.964, 7.155, 17.096], [9.355, 0.16, 6.658], [1.267, 4.969, 6.672], [10.402, 2.577, 6.582], [9.43, 6.233, 9.058], [3.481, 10.419, 5.873], [10.253, 1.352, 8.832], [1.836, 9.872, 9.933], [5.596, 6.679, 9.478], [2.72, 5.62, 6.351], [5.297, 4.965, 11.849], [0.264, 2.444, 11.313], [6.0, 1.855, 9.284], [5.508, 8.579, 11.354], [4.405, 4.751, 14.815], [7.583, 8.795, 6.073], [6.082, 9.27, 6.537], [6.765, 2.52, 10.548], [5.636, 9.324, 12.805], [9.195, 7.749, 9.621], [2.229, 6.995, 5.587], [9.011, 0.445, 11.127], [9.071, 9.065, 6.729], [2.196, 9.582, 5.302], [3.773, 3.312, 15.291], [1.453, 8.596, 7.627], [3.56, 4.339, 5.685], [7.831, 7.803, 10.446], [3.37, 10.364, 7.513], [10.396, 8.217, 10.601], [4.518, 7.212, 8.41], [3.714, 2.834, 6.372], [9.032, 3.351, 21.094], [1.557, 5.8, 9.728], [7.979, 0.66, 12.432], [0.29, 3.905, 12.075], [3.254, 5.881, 14.717], [9.623, 1.734, 10.336], [5.925, 3.838, 10.895], [3.457, 1.497, 5.442], [0.265, 9.79, 22.671], [3.769, 2.016, 22.879], [7.582, 2.248, 16.322], [0.661, 5.655, 16.284], [0.267, 3.304, 19.078], [7.268, 0.543, 24.26], [5.517, 3.454, 21.07], [7.264, 9.789, 22.673], [7.306, 8.548, 19.057], [5.589, 2.527, 17.791], [2.537, 8.671, 16.564], [5.516, 6.95, 24.691], [7.11, 4.61, 20.505], [3.767, 0.542, 24.258], [9.211, 2.032, 19.57], [7.247, 10.034, 20.552], [3.981, 9.652, 17.363], [2.016, 8.381, 23.155], [9.017, 3.134, 23.175], [9.015, 4.508, 24.644], [2.018, 1.693, 24.695], [8.98, 7.336, 19.237], [5.516, 8.38, 23.155], [0.2, 9.746, 20.547], [2.067, 2.236, 18.974], [6.896, 4.209, 17.206], [5.644, 7.412, 19.135], [3.675, 4.528, 20.565], [3.939, 9.895, 20.581], [7.266, 5.8, 24.27], [3.766, 5.8, 24.269], [5.576, 0.539, 20.444], [9.016, 6.949, 24.69], [5.515, 9.754, 24.622], [0.192, 8.36, 19.069], [2.014, 4.508, 24.644], [5.517, 3.132, 23.176], [10.367, 3.993, 13.611], [5.939, 10.412, 16.785], [5.231, 5.863, 20.351], [0.266, 5.799, 24.268], [1.96, 5.715, 20.463], [3.764, 4.54, 22.69], [0.267, 0.543, 24.258], [8.962, 0.6, 20.937], [3.871, 8.485, 19.121], [6.962, 5.801, 18.575], [0.265, 4.541, 22.689], [5.516, 4.508, 24.644], [7.267, 4.542, 22.689], [6.734, 1.55, 11.829], [0.266, 2.018, 22.88], [9.019, 9.753, 24.623], [2.015, 6.949, 24.689], [1.813, 1.698, 14.181], [3.766, 7.264, 22.874], [0.265, 7.263, 22.872], [9.016, 8.379, 23.156], [8.996, 8.57, 20.998], [8.86, 5.868, 20.663], [2.018, 3.132, 23.175], [9.017, 1.692, 24.697], [7.266, 7.263, 22.872], [7.268, 2.018, 22.881], [8.74, 4.583, 16.502], [5.263, 7.935, 17.178], [0.202, 4.755, 20.506], [5.519, 1.692, 24.698], [2.017, 9.755, 24.624], [2.071, 3.094, 21.008], [3.362, 3.726, 18.808], [3.762, 9.788, 22.67], [2.746, 1.077, 12.059], [9.859, 2.331, 15.169], [7.197, 9.815, 12.921], [5.001, 4.419, 13.321], [1.78, 4.664, 12.067], [3.643, 0.492, 15.784], [7.728, 3.414, 18.977], [6.678, 1.328, 17.416], [0.47, 0.834, 19.362], [5.576, 8.55, 20.998], [10.232, 5.715, 18.625], [9.957, 4.884, 11.09], [6.973, 8.372, 15.797], [1.94, 6.99, 18.156], [2.034, 9.11, 21.055], [1.012, 6.058, 14.216], [3.1, 8.563, 14.264], [2.772, 1.919, 15.55], [3.256, 0.486, 18.902]]}, "structure_after_r2SCAN": {"cell_angstrom": [10.5, 10.5, 30.0], "elements": "Si O O O O Si O Si O O O O O O O O Si O O O O Si Si O Si Si Si Si O O O O O O O O O Si O O O Si Si O O O Si O Si Si Si Si O O Si O O O O O O O Si Si O O Si Si O Si O O O O O O O Hf O O O O O O Hf Hf Hf Hf Hf Hf Hf O O Hf Hf Hf Hf Hf Hf Hf Hf Hf Hf O O O O O Hf O O O Hf O O Hf O O O O O O O O O O O O O Hf O O Hf O O O O O Hf O O O O O Pb Pb O O O O O V O O O O Pb Pb O Pb Pb V O", "tags": "0000011001100101111111111000100010000001101111100111010010010100111111102211121211121211122221211111122122122111212211122212221222112222111221121111111111111111111", "positions_angstrom": [[9.438, 1.567, 7.438], [3.667, 6.087, 7.598], [10.252, 8.343, 5.818], [7.912, 2.169, 7.591], [0.241, 3.894, 8.719], [1.291, 8.793, 11.155], [8.718, 1.309, 13.594], [0.986, 3.529, 7.346], [6.335, 0.138, 7.353], [6.368, 6.107, 11.923], [4.355, 10.277, 12.978], [3.45, 8.221, 9.121], [4.907, 9.695, 5.461], [1.659, 1.962, 17.03], [9.073, 8.654, 8.317], [5.531, 4.784, 15.966], [2.366, 5.856, 11.164], [8.321, 2.726, 10.222], [3.92, 5.496, 11.201], [5.357, 8.248, 14.146], [2.135, 7.414, 11.623], [6.323, 7.28, 10.806], [9.587, 5.547, 17.139], [1.366, 9.731, 12.436], [0.024, 5.208, 9.622], [6.342, 1.71, 7.708], [2.511, 9.424, 8.531], [1.383, 8.343, 6.021], [7.56, 0.492, 18.878], [2.467, 2.821, 7.468], [5.47, 8.047, 7.401], [5.261, 2.635, 6.892], [8.8, 6.965, 17.237], [9.355, 0.16, 6.658], [1.267, 4.969, 6.672], [10.402, 2.577, 6.582], [9.43, 6.233, 9.058], [3.481, 10.419, 5.873], [10.253, 1.352, 8.832], [1.835, 9.856, 9.94], [5.57, 6.667, 9.496], [2.72, 5.62, 6.351], [5.271, 4.915, 11.923], [0.242, 2.418, 11.31], [5.98, 1.856, 9.276], [5.482, 8.506, 11.421], [4.315, 4.583, 14.899], [7.583, 8.795, 6.073], [6.082, 9.27, 6.537], [6.734, 2.478, 10.57], [5.597, 9.259, 12.875], [9.18, 7.743, 9.624], [2.229, 6.995, 5.587], [8.99, 0.398, 11.127], [9.071, 9.065, 6.729], [2.196, 9.582, 5.302], [3.654, 3.125, 15.282], [1.453, 8.596, 7.627], [3.56, 4.339, 5.685], [7.809, 7.774, 10.45], [3.37, 10.364, 7.513], [10.384, 8.206, 10.6], [4.518, 7.212, 8.41], [3.714, 2.834, 6.372], [8.846, 3.043, 21.241], [1.554, 5.777, 9.761], [7.94, 0.592, 12.432], [0.263, 3.874, 12.085], [3.181, 5.732, 14.832], [9.598, 1.698, 10.346], [5.885, 3.774, 10.971], [3.457, 1.497, 5.442], [0.076, 9.456, 22.823], [3.581, 1.682, 23.031], [7.522, 2.006, 16.495], [0.516, 5.522, 16.402], [0.087, 3.02, 19.237], [7.079, 0.21, 24.411], [5.34, 3.158, 21.21], [7.075, 9.456, 22.824], [7.12, 8.281, 19.21], [5.443, 2.354, 17.86], [2.419, 8.448, 16.665], [5.327, 6.617, 24.842], [6.913, 4.309, 20.647], [3.579, 0.208, 24.41], [9.035, 1.731, 19.726], [7.055, 9.745, 20.722], [3.826, 9.433, 17.503], [1.828, 8.047, 23.307], [8.828, 2.8, 23.327], [8.826, 4.174, 24.796], [1.829, 1.36, 24.847], [8.774, 7.052, 19.39], [5.328, 8.047, 23.307], [0.012, 9.448, 20.703], [1.889, 1.958, 19.139], [6.785, 4.0, 17.322], [5.462, 7.14, 19.25], [3.484, 4.217, 20.709], [3.745, 9.586, 20.737], [7.077, 5.466, 24.421], [3.577, 5.467, 24.421], [5.38, 0.238, 20.662], [8.827, 6.616, 24.842], [5.326, 9.421, 24.774], [-0.0, 8.077, 19.219], [1.826, 4.174, 24.796], [5.329, 2.799, 23.328], [10.342, 3.924, 13.623], [5.779, 10.225, 16.923], [5.03, 5.55, 20.418], [0.077, 5.466, 24.42], [1.751, 5.381, 20.615], [3.576, 4.207, 22.842], [0.078, 0.21, 24.41], [8.78, 0.299, 21.093], [3.697, 8.22, 19.231], [6.832, 5.562, 18.7], [0.077, 4.208, 22.84], [5.327, 4.175, 24.795], [7.078, 4.208, 22.841], [6.694, 1.46, 11.81], [0.078, 1.685, 23.031], [8.83, 9.419, 24.775], [1.826, 6.616, 24.84], [1.66, 1.506, 14.327], [3.578, 6.93, 23.025], [0.077, 6.93, 23.023], [8.828, 8.046, 23.307], [8.809, 8.265, 21.148], [8.663, 5.579, 20.818], [1.83, 2.799, 23.327], [8.829, 1.359, 24.849], [7.077, 6.93, 23.024], [7.08, 1.684, 23.032], [8.598, 4.413, 16.546], [5.132, 7.726, 17.296], [-0.028, 4.474, 20.65], [5.331, 1.359, 24.849], [1.829, 9.421, 24.775], [1.951, 2.717, 21.151], [3.175, 3.439, 18.944], [3.573, 9.455, 22.822], [2.689, 1.037, 12.197], [9.786, 2.264, 15.191], [7.162, 9.758, 12.958], [4.971, 4.38, 13.401], [1.747, 4.631, 12.092], [3.507, 0.292, 15.898], [7.58, 3.166, 19.099], [6.537, 1.131, 17.555], [0.288, 0.538, 19.52], [5.373, 8.231, 21.133], [10.018, 5.436, 18.739], [9.938, 4.858, 11.095], [6.858, 8.205, 15.962], [1.758, 6.77, 18.322], [1.848, 8.795, 21.188], [0.964, 5.959, 14.348], [3.044, 8.478, 14.352], [2.654, 1.739, 15.672], [3.083, 0.213, 19.052]]}, "run_times": ["melt and quench of 2 cells with the learned potential PET-MAD, 64 runs (163 atoms): 3,244 to 5,828 s each on 4 vCPUs (AMD EPYC, Intel Xeon).", "r²SCAN relaxation, 127 runs (163 atoms): 108 to 819 s each on 16 vCPUs (AMD EPYC, Intel Xeon).", "HSE06 single point, 4 runs (163 atoms): 756 to 891 s each on 16 vCPUs (AMD EPYC)."]}